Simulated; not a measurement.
{"formula": "EuNi5In", "space_group": "R-3m", "property": "orbital make-up of the electronic states", "method": {"name": "r²SCAN, with Löwdin's projections of the states", "program": "our DFT code", "known_error": "In our tests on 61 crystals, our DFT code and VASP agreed within 0.05 eV on a centre and 1 point on a share nine times in ten, but another choice of orbitals often changes a share by 10 to 60% of itself, and typically moves a centre by 0.1 eV, or by 0.3 for an early metal's d and 0.7 for a metal's p."}, "notes": ["Our DFT code projects the states on free atoms' orbitals, made orthogonal by Löwdin's method, and our own script averages over energy, so counts and shares are approximate.", "A shell's centre is the mean energy of the middle 80% of its filled states, over all its element's atoms, and its marks are the means around their 10% and 90% points. Its count includes its share of the bonds, so a formally empty shell has one too.", "Energies are from the Fermi level, and states are counted down to −12 eV, or −17 for Eu 5d, In 5s and In 5p. A shell may have gaps between its marks, so its centre is a mean and needn't be a level. Weight in a distant band can pull a mark far out, and the centre too.", "Densities of states are of both spins, and are converged to about 5%, except beside narrow peaks and in dips. Those at the Fermi level are averaged over about 0.1 eV, so beside a steep edge they take in its tail.", "The rest of the states lies in shells that aren't named, such as most elements' outer s, or in no orbital, as between the atoms. Most metals' empty p shells aren't projected on, so their neighbours' counts and shares take in part of that weight.", "The d shell of Eu is wide enough to take in part of the neighbours' states, so its weight in the filled states and at the Fermi level can be too high.", "These states are calculated without spin–orbit coupling, which would split Eu 4f and In 5p.", "The remaining notes are on the crystal's structure and ground state.", "r²SCAN puts Eu's filled 4f levels too high, which narrows the gap of a compound of divalent Eu or closes it, and its volume can be 5% too small. It also binds trivalent Eu too weakly, by about 0.6 eV for each Eu atom beyond its usual error, in our test against measurement.", "r²SCAN can give a metal moments that are too large, or that the real one lacks, and can choose the wrong order."], "values": {"filled_shells": {"Eu 5d": {"electrons_per_atom": 2.3, "centre_eV": -3.07, "lower_mark_eV": -6.1, "upper_mark_eV": -0.9}, "Eu 4f": {"electrons_per_atom": 6.7, "centre_eV": -0.39, "lower_mark_eV": -0.9, "upper_mark_eV": -0.2}, "Ni 3d": {"electrons_per_atom": 8.8, "centre_eV": -1.87, "lower_mark_eV": -3.4, "upper_mark_eV": -0.6}, "In 5s": {"electrons_per_atom": 1.2, "centre_eV": -6.33, "lower_mark_eV": -8.0, "upper_mark_eV": -2.4}, "In 5p": {"electrons_per_atom": 2.2, "centre_eV": -3.21, "lower_mark_eV": -5.6, "upper_mark_eV": -1.2}}, "states_at_the_fermi_level_per_eV_per_atom": 1.04, "mean_states_per_eV_per_atom_in_ranges_from_the_fermi_level": {"−1.5 to 0 eV": 2.51, "−0.3 to 0 eV": 2.06, "0 to 0.3 eV": 0.87, "0 to 1.5 eV": 0.59}, "shares_at_the_fermi_level_percent": {"Ni 3d": 55, "Eu 4f": 28, "In 5p": 5, "Eu 5d": 4, "In 5s": 1, "the rest": 7}, "states_at_the_fermi_level_per_eV_per_atom_of_its_element": {"Eu 5d": 0.28, "Eu 4f": 2.04, "Ni 3d": 0.81, "In 5s": 0.079, "In 5p": 0.33}}, "structure": {"cell": {"a": 4.88, "c": 29.474}, "sites": [["Eu", "3a", 0, 0, 0], ["Eu", "3b", 0, 0, 0.5], ["Ni", "6c", 0, 0, 0.1662], ["Ni", "6c", 0, 0, 0.3001], ["Ni", "18h", 0.1659, 0.8341, 0.9007], ["In", "6c", 0, 0, 0.3896]], "relaxed_in": "r²SCAN", "starting_structure": "a measured one from the Crystallography Open Database"}, "ground_state": {"method": "r²SCAN", "program": "our DFT code", "energy_above_hull_meV_per_atom": 8, "magnetic_order": "ferrimagnetic"}, "notes_on_the_results": {"notes": ["Within 1.5 eV of the Fermi level the density of states, per eV and atom and averaged over about 0.1 eV, is highest (2.97) at −1.15 eV. Within 1.5 eV of the Fermi level it is lowest (0.44) at +1.40 eV."]}, "run_times": {"this_property": ["Our DFT code, r²SCAN single point with density of states (14 atoms, 9×9×9 k-mesh, 16×16×16 k-mesh for the density of states, spin-polarised): 3.5 min on 16 vCPUs (AMD EPYC)."]}}